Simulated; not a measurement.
{"formula": "LaVO4", "space_group": "I4_1/a", "property": "lattice thermal conductivity", "of": {"temperature_K": 300}, "method": {"name": "the phonons' Boltzmann equation with three-phonon, four-phonon and isotope scattering, and wave-like tunnelling between branches, on forces from r²SCAN", "program": "The DFT code, phono3py 4.13 and FourPhonon 1.3, with our own scripts for the force constants", "known_error": "In our test of r²SCAN near 300 K on 44 crystals that are bonded in three dimensions, it lay typically 13% above single crystals' measured values and 50% above polycrystals', and one in ten was off by a factor of 2."}, "notes": ["The crystal is taken as perfectly ordered, and any mixing of its elements on one kind of site, as in a solid solution, would usually lower the conductivity, and greatly if their masses differ widely.", "The conductivity is a mean over directions, for the perfect lattice as it is at 0 K, whether or not that survives to this temperature.", "The force constants were fitted to the forces in 118 randomly displaced supercells, with Born charges found by perturbation theory with r²SCAN.", "The strongest bonds set the cubic forces' share, which says little of a loosely held atom.", "The carriers' medians are weighted by the heat that each mode carries, and that of the free path needn't be the product of the other two. These medians follow whichever modes still carry the heat, so more scattering can raise them.", "Branches are counted from the lowest at each wavevector.", "The phonons' mesh has 810 wavevectors, and a listed mode's share of the heat is that of all its equivalent wavevectors together. The modes nearest Γ also stand for the longer waves that the mesh misses, so their shares, and those of the lowest frequencies, depend on the mesh.", "Tunnelling between branches is in the conductivity, and is left out of the shares of the heat and of the medians.", "Wavevectors q are in the reciprocal axes of the conventional cell.", "The remaining notes are on the crystal's structure and ground state.", "In our tests on thirteen oxides of pentavalent V, the gap in r²SCAN was from 13% narrower than the measured one to 30% wider, and more often wider."], "caution": "The crystal's structure or ground state is in some doubt; see the notes after the results.", "values": {"conductivity_W_per_m_K": 5.0, "conductivity_by_axis_W_per_m_K": {"a": 5.4, "b": 5.4, "c": 4.1}, "isotopically_pure_conductivity_W_per_m_K": 5.0, "conductivity_in_100_nm_grains_W_per_m_K": 3.7, "conductivity_by_axis_within_one_100_nm_grain_W_per_m_K": {"a": 4.1, "b": 4.1, "c": 3.0}, "frequency_below_which_heat_is_carried_in_100_nm_grains_cm-1": {"50%": 83, "90%": 300}, "percent_of_heat_by_the_lowest_three_branches_in_100_nm_grains": 59, "lattice_thermal_diffusivity_mm2_per_s": 2.1, "isochoric_heat_capacity_MJ_per_m3_K": 2.34, "heat_carriers": {"median_free_path_nm": 23, "median_speed_km_per_s": 2.8, "median_lifetime_ps": 6.4, "percent_of_heat_capacity_that_carries_half_the_heat": 1.2}, "frequency_below_which_heat_is_carried_cm-1": {"50%": 67, "90%": 227}, "percent_of_heat_by_frequency_cm-1": {"0 to 50": 35, "50 to 100": 35, "100 to 150": 12, "150 to 200": 7, "200 to 250": 3, "250 to 300": 1, "300 to 350": 2, "350 to 400": 2, "over 400": 4}, "percent_of_heat_by_branch": {"1": 24, "2": 23, "3": 22, "4": 3, "5": 4, "6": 3, "7 to 36": 20}, "modes_that_carry_the_most_heat": [{"branch": 3, "at": "q = (1/9, 0, 0)", "equivalent_wavevectors": 4, "frequency_cm-1": 44, "speed_km_per_s": 6.2, "lifetime_ps": 21, "percent_of_heat": 4.6}, {"branch": 3, "at": "q = (1/9, 0, 1/5)", "equivalent_wavevectors": 8, "frequency_cm-1": 55, "speed_km_per_s": 5.9, "lifetime_ps": 12, "percent_of_heat": 3.6}, {"branch": 2, "at": "q = (1/9, 0, 0)", "equivalent_wavevectors": 4, "frequency_cm-1": 23, "speed_km_per_s": 4.4, "lifetime_ps": 32, "percent_of_heat": 3.4}, {"branch": 3, "at": "q = (0, 0, 1/5)", "equivalent_wavevectors": 2, "frequency_cm-1": 33, "speed_km_per_s": 5.9, "lifetime_ps": 42, "percent_of_heat": 2.9}, {"branch": 2, "at": "q = (1/9, 0, 1/5)", "equivalent_wavevectors": 8, "frequency_cm-1": 31, "speed_km_per_s": 3.5, "lifetime_ps": 22, "percent_of_heat": 2.4}, {"branch": 1, "at": "q = (1/9, 0, 1/5)", "equivalent_wavevectors": 8, "frequency_cm-1": 26, "speed_km_per_s": 2.8, "lifetime_ps": 35, "percent_of_heat": 2.4}, {"branch": 1, "at": "q = (1/9, 1/9, 0)", "equivalent_wavevectors": 4, "frequency_cm-1": 27, "speed_km_per_s": 3.8, "lifetime_ps": 36, "percent_of_heat": 2.3}, {"branch": 1, "at": "q = (1/9, 0, 0)", "equivalent_wavevectors": 4, "frequency_cm-1": 22, "speed_km_per_s": 3.1, "lifetime_ps": 37, "percent_of_heat": 2.0}], "heat_capacity_weighted_anharmonic_linewidth_percent_of_frequency": 1.8, "cubic_forces_at_classical_thermal_displacements_percent_of_harmonic": 15, "four_phonon_percent_of_heat_carrying_phonons_scattering": 4, "tunnelling_percent_of_conductivity": 7}, "structure": {"origin_choice": 2, "cell": {"a": 5.199, "c": 11.951}, "sites": [["La", "4a", 0, 0.25, 0.125], ["V", "4b", 0, 0.25, 0.625], ["O", "16f", 0.1269, 0.0022, 0.7025]], "relaxed_in": "r²SCAN", "starting_structure": "a guess, made by putting other elements into a known structure and scaling its cell"}, "ground_state": {"method": "r²SCAN", "program": "dft", "energy_above_hull_meV_per_atom": 18, "magnetic_order": "none"}, "notes_on_the_results": {"notes": ["The conductivity would be 5% higher without four-phonon scattering, and unchanged in the relaxation-time approximation.", "Our own correction for the longest sound waves, which phono3py's mesh samples poorly, gives 12% of the conductivity.", "The grains' walls are taken to scatter every phonon. The conductivity in grains includes 0.33 W/(m K) of tunnelling, which was calculated again with the walls' scattering added to the modes' widths. The values by axis within one grain include tunnelling.", "Tunnelling isn't calculated again for the mean values without four-phonon scattering and with one isotope of each element, but is held at 0.33 W/(m K).", "By the fitted force constants, the lowest optical mode at Γ is 105 cm⁻¹, moving the atoms mostly perpendicular to c, with 86% of its kinetic energy on La and 10% on O; and the lowest mode of the waves that double the cell, at the zone-boundary point q = (0, 0, 1), is 69 cm⁻¹, moving the atoms mostly perpendicular to c, with 72% of its kinetic energy on La, 18% on O and 10% on V. A mode can be low because its atoms are heavy, so these shares needn't show which atom is held most loosely.", "A separate calculation of its harmonic spectrum, by frozen waves, found no imaginary mode at its own wavevectors.", "The remaining notes are on the crystal's structure and ground state.", "The crystal's relaxation began in space group C2/c with 12 atoms in the primitive cell, and ended within 0.03 Å of the higher symmetry of space group I4_1/a.", "The crystal lies 18 meV per atom above another structure of this formula, one from the Materials Project in space group I4_1/amd.", "Another structure of this formula, a measured one (COD 2300278) in space group P2_1/c, lies 8 meV per atom below the crystal."]}, "run_times": {"this_property": ["Drawing of randomly displaced supercells: 3 s on 4 vCPUs (AMD EPYC).", "r²SCAN single point, 44 runs: from 8 s (60 atoms, 6 k-points) to 17 s (60 atoms, 12 k-points) on 16 vCPUs (AMD EPYC), summing to 8.1 min.", "r²SCAN single point, 78 runs: from 15 s (48 atoms, 4 k-points) to 26 s (48 atoms, 2×2×2 k-mesh) on 4 vCPUs (AMD EPYC), summing to 28 min.", "r²SCAN DFPT permittivity and Born charges with their ground state (12 atoms, 75 k-points, further k-points of its own for the field's response): 8 s on 16 vCPUs (AMD EPYC).", "phono3py and FourPhonon, phonon Boltzmann transport with three-phonon scattering and randomly sampled four-phonon processes, after a fit of force constants to given forces (12 atoms, 810 three-phonon q-points): 3.5 min on 16 vCPUs (AMD EPYC).", "Together these used 5.0 vCPU-hours."]}}